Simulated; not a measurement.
{"formula": "La3Co2Ga2N3", "space_group": "I4/mmm", "property": "relaxed structure and formation energy", "method": {"name": "r²SCAN", "program": "dft", "known_error": "On magnetic metals in our tests, it missed measured formation enthalpies by 0.08 eV per atom and volumes by 2% on average. Its competing phases and elements may have used any of our builds. Put on one zero, their energies agreed within 0.13 meV per atom in nine of ten, but about one magnetic run in fifty ended in another state."}, "notes": ["A learned potential took the relaxation's first steps, and DFT finished it. No distortion of lower symmetry was looked for, except any that an order of spins or orbitals brings, so the crystal may be unstable against one.", "The hull is built from a list of measured and predicted phases of these elements, in the same method. Most of those were relaxed by a learned potential and then loosely by DFT, which in a few left the potential's cell as it was.", "In our tests the cohesive energies of 22 transition metals missed by 0.4 eV per atom on average, and a compound carries its elements' errors in proportion.", "The states at the Fermi level are averaged over about 0.1 eV.", "A label such as La1 counts that element's sites, in the structure's order.", "Our list of phases has no other structure of this formula, so none was compared.", "r²SCAN puts the magnetic metals Cr, Fe and Co too low in energy beside many of their compounds, so this crystal's energy above the hull may be too high."], "caution": "Some of these results are doubtful; see the notes after them.", "values": {"formation_energy_eV_per_atom": -0.943, "energy_above_hull_meV_per_atom": 72, "cohesive_energy_eV_per_atom": 5.07, "band_gap_eV": 0.0, "states_at_fermi_level_per_eV_per_atom": 0.39, "unenhanced_sommerfeld_coefficient_mJ_per_K2_per_mol_of_atoms": 0.92, "density_g_per_cm3": 7.09, "volume_Å3_per_atom": 16.76, "magnetic_order": "antiferromagnetic", "kind_of_order_is_decided_in_this_method": true, "net_moment_μB_per_formula_unit": 0.0, "dimensions_of_bonding": 3, "is_polar": false, "nearest_neighbours_Å": {"Co–N": 1.76, "Co–Ga": 2.39, "La–N": 2.46}, "neighbours": {"La1": "6 N (2 at 2.46 and 4 at 2.73 Å) and 12 La (8 at 3.76 and 4 at 3.86 Å) [LaN₆ octahedron, uneven bonds]", "La2": "5 N (1 at 2.59 and 4 at 2.73 Å), 4 Co at 3.18 Å, 4 Ga at 3.60 Å and 8 La (4 at 3.76 and 4 at 3.86 Å)", "Co": "1 N at 1.76 Å, 4 Ga at 2.39 Å and 4 La at 3.18 Å", "Ga": "4 Co at 2.39 Å and 4 Ga at 2.73 Å", "N1": "6 La (2 at 2.59 and 4 at 2.73 Å) [NLa₆ octahedron]", "N2": "1 Co at 1.76 Å and 5 La (1 at 2.46 and 4 at 2.73 Å) [NCoLa₅ octahedron, uneven bonds]"}, "shortest_distances_of_other_pairs_Å": {"Co–Co": 3.86}, "lowest_mixture_of_other_formulas": [{"formula": "LaGaN", "space_group": "R-3m", "share_of_atoms": 0.6, "formation_energy_eV_per_atom": -1.18, "structure_is_by_analogy": true}, {"formula": "LaN", "space_group": "I4mm", "share_of_atoms": 0.2, "formation_energy_eV_per_atom": -1.531, "structure_is_from": "our own calculations"}, {"formula": "Co", "share_of_atoms": 0.2}], "energy_above_that_mixture_meV_per_atom": 72}, "structure": {"cell": {"a": 3.86, "c": 22.499}, "sites": [["La", "2a", 0, 0, 0], ["La", "4e", 0, 0, 0.3849], ["Co", "4e", 0, 0, 0.1874], ["Ga", "4d", 0, 0.5, 0.25], ["N", "2b", 0, 0, 0.5], ["N", "4e", 0, 0, 0.1093]], "relaxed_in": "r²SCAN", "before_relaxation": {"source": "a calculated one from the Alexandria database", "space_group": "I4/mmm", "cell": {"a": 3.865, "c": 22.679}, "sites": [["La", "2a", 0, 0, 0], ["La", "4e", 0, 0, 0.3863], ["Co", "4e", 0, 0, 0.1864], ["Ga", "4d", 0, 0.5, 0.25], ["N", "2b", 0, 0, 0.5], ["N", "4e", 0, 0, 0.1081]]}}, "notes_on_the_results": {"notes": ["Through its 6 N, La1 shares edges with 12 La, and corners with 4 La (La–N–La 180°). Through its 5 N, La2 shares edges with 8 La, and corners with 5 La (La–N–La 174 to 180°). That count leaves out Co and Ga.", "The formation energy is relative to double hcp La, ferromagnetic fcc Co (lower in r²SCAN than its usual form), α-Ga and N₂ molecules.", "The LaN in the mixture lies 12 meV per atom below a measured form, which is in space group Fm-3m (COD 1537959).", "Only some starts reach its moments, and DFT often gives such a metal moments that the real one lacks, so this one's may not be real."]}, "run_times": {"relaxation_and_ground_state": ["The learned potential PET-OMat, first guess at the structure, which DFT may not use (10 atoms): 11 s on 4 vCPUs (AMD EPYC).", "r²SCAN single point, 16 runs: from 8 s (10 atoms, 256 k-points, light settings) to 42 s (20 atoms, 100 k-points, spin-polarised, light settings) on 4 vCPUs (AMD EPYC), summing to 5.5 min.", "r²SCAN single point, 11 runs (spin-polarised): from 12 s (20 atoms, 100 k-points, light settings) to 1.9 min (40 atoms, 288 k-points) on 16 vCPUs (AMD EPYC), summing to 5.8 min.", "r²SCAN relaxation, 6 runs: from 11 s (10 atoms, 256 k-points, 5 steps) to 75 s (40 atoms, 64 k-points, spin-polarised, 5 steps) on 16 vCPUs (AMD EPYC), summing to 3.2 min.", "r²SCAN single point with band energies (40 atoms, 288 k-points, bands at 73 k-points, spin-polarised): 2.7 min on 16 vCPUs (AMD EPYC).", "Together these used 3.5 vCPU-hours."]}}